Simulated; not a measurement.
{"series": "Core levels of the products of the adsorption of AlMeCl2 on Si(100)", "what_changes": "how the surface is ended", "about": "These values are gathered from the members' own records, and the series may have further members that aren't given here. A pair of members is compared in the methods that have both. The methods disagree on it if two put it in opposite orders, each by more than any stated margin, and it's otherwise too close to tell if one is within that margin. Signs are counted likewise. A percentage is null where the mean size is within the margin. Agreement between methods doesn't show that they're right.", "quantities": [{"quantity": "Al 2p3/2 binding energy from the clean face's vacuum level, in eV", "methods_and_checks": ["Plane-wave PAW DFT in VASP 6.6.1, as the difference of total energies with and without a core hole, corrected on a surface for the hole's periodic images. Each functional takes the same structure, which r²SCAN+rVV10 in our DFT code relaxed, mostly from a learned potential's proposal. Each element's binding energies are tied to one measured line, so the functionals' agreement on their size shows little, and it's their changes between members that test them. The runs have a frozen core, and on our test molecules r²SCAN's 2p shifts of Al, Si, P and S were on average 6 to 7% larger than all-electron PySCF's, by up to 0.6 eV, and some metals' were off by as large a share or more. A small shift whose initial- and final-state parts nearly cancel can be off by a larger one. A member with unlike atoms of an element gives the sort that its note names. Unless the quantity names an element, that atom can be of another element from one member to the next, as the one that binds comes first. Outside metals each face has its own zero, its vacuum level, so a change of binding energy between faces includes that of their potentials, and spectra wouldn't show it as it stands. Members can differ in their site and coverage, and their own records have the known errors."], "members": [{"member": "bare Si(100), with buckled dimers (p(2×2))", "note": "2p3/2 of Al in AlCl2, bonded to 2 Cl, and to Si of the surface; its sort is unchecked against measurements", "r²SCAN": 79.75, "HSE06": 79.79, "PBEsol": 79.49}, {"member": "Si(100)-(2×1), with one Cl on each dimer atom", "note": "2p3/2 of Al in AlCl2, bonded to 2 Cl, and to Cl of the surface; its sort is unchecked against measurements", "r²SCAN": 81.09, "HSE06": 81.13, "PBEsol": 80.79}], "agreement": {"margin": 0.1, "all methods": {"on_each_member's_sign": {"agree": 2, "disagree": 0}, "on_each_pair's_order": {"agree": 1, "disagree": 0}}, "HSE06 against r²SCAN": {"on_each_member's_sign": {"agree": 2, "disagree": 0}, "on_each_pair's_order": {"agree": 1, "disagree": 0}, "mean_difference": 0.04, "mean_absolute_difference_as_percent_of_the_mean_size": 0.0, "mean_absolute_difference_in_changes_between_members_as_percent_of_their_mean_size": 0.0}, "PBEsol against r²SCAN": {"on_each_member's_sign": {"agree": 2, "disagree": 0}, "on_each_pair's_order": {"agree": 1, "disagree": 0}, "mean_difference": -0.28, "mean_absolute_difference_as_percent_of_the_mean_size": 0.3, "mean_absolute_difference_in_changes_between_members_as_percent_of_their_mean_size": 3.0}}}, {"quantity": "shift from free AlMeCl2's Al bonded to C and 2 Cl, in eV", "methods_and_checks": ["Plane-wave PAW DFT in VASP 6.6.1, as the difference of total energies with and without a core hole, corrected on a surface for the hole's periodic images. Each functional takes the same structure, which r²SCAN+rVV10 in our DFT code relaxed, mostly from a learned potential's proposal. Each element's binding energies are tied to one measured line, so the functionals' agreement on their size shows little, and it's their changes between members that test them. The runs have a frozen core, and on our test molecules r²SCAN's 2p shifts of Al, Si, P and S were on average 6 to 7% larger than all-electron PySCF's, by up to 0.6 eV, and some metals' were off by as large a share or more. A small shift whose initial- and final-state parts nearly cancel can be off by a larger one. A member with unlike atoms of an element gives the sort that its note names. Unless the quantity names an element, that atom can be of another element from one member to the next, as the one that binds comes first. Outside metals each face has its own zero, its vacuum level, so a change of binding energy between faces includes that of their potentials, and spectra wouldn't show it as it stands. Members can differ in their site and coverage, and their own records have the known errors."], "members": [{"member": "bare Si(100), with buckled dimers (p(2×2))", "note": "2p3/2 of Al in AlCl2, bonded to 2 Cl, and to Si of the surface; counted from free AlMeCl2's Al bonded to C and 2 Cl; its sort is unchecked against measurements", "r²SCAN": -1.8, "HSE06": -1.75, "PBEsol": -1.89}, {"member": "Si(100)-(2×1), with one Cl on each dimer atom", "note": "2p3/2 of Al in AlCl2, bonded to 2 Cl, and to Cl of the surface; counted from free AlMeCl2's Al bonded to C and 2 Cl; its sort is unchecked against measurements", "r²SCAN": -0.45, "HSE06": -0.41, "PBEsol": -0.6}], "agreement": {"margin": 0.1, "all methods": {"on_each_member's_sign": {"agree": 2, "disagree": 0}, "on_each_pair's_order": {"agree": 1, "disagree": 0}}, "HSE06 against r²SCAN": {"on_each_member's_sign": {"agree": 2, "disagree": 0}, "on_each_pair's_order": {"agree": 1, "disagree": 0}, "mean_difference": 0.045, "mean_absolute_difference_as_percent_of_the_mean_size": 4.0, "mean_absolute_difference_in_changes_between_members_as_percent_of_their_mean_size": 0.7}, "PBEsol against r²SCAN": {"on_each_member's_sign": {"agree": 2, "disagree": 0}, "on_each_pair's_order": {"agree": 1, "disagree": 0}, "mean_difference": -0.12, "mean_absolute_difference_as_percent_of_the_mean_size": 10.7, "mean_absolute_difference_in_changes_between_members_as_percent_of_their_mean_size": 4.4}}}, {"quantity": "C 1s binding energy from the clean face's vacuum level, in eV", "methods_and_checks": ["Plane-wave PAW DFT in VASP 6.6.1, as the difference of total energies with and without a core hole, corrected on a surface for the hole's periodic images. Each functional takes the same structure, which r²SCAN+rVV10 in our DFT code relaxed, mostly from a learned potential's proposal. Each element's binding energies are tied to one measured line, so the functionals' agreement on their size shows little, and it's their changes between members that test them. The runs have a frozen core, and on our test molecules r²SCAN's 2p shifts of Al, Si, P and S were on average 6 to 7% larger than all-electron PySCF's, by up to 0.6 eV, and some metals' were off by as large a share or more. A small shift whose initial- and final-state parts nearly cancel can be off by a larger one. A member with unlike atoms of an element gives the sort that its note names. Unless the quantity names an element, that atom can be of another element from one member to the next, as the one that binds comes first. Outside metals each face has its own zero, its vacuum level, so a change of binding energy between faces includes that of their potentials, and spectra wouldn't show it as it stands. Members can differ in their site and coverage, and their own records have the known errors."], "members": [{"member": "bare Si(100), with buckled dimers (p(2×2))", "note": "1s of C in CH3, bonded to 3 H, and to Si of the surface; its sort is unchecked against measurements", "r²SCAN": 288.85, "HSE06": 288.84, "PBEsol": 288.85}, {"member": "Si(100)-(2×1), with one Cl on each dimer atom", "note": "1s of C in CH3, bonded to 3 H, and to Si of the surface; its sort is unchecked against measurements", "r²SCAN": 289.64, "HSE06": 289.7, "PBEsol": 289.59}], "agreement": {"margin": 0.1, "all methods": {"on_each_member's_sign": {"agree": 2, "disagree": 0}, "on_each_pair's_order": {"agree": 1, "disagree": 0}}, "HSE06 against r²SCAN": {"on_each_member's_sign": {"agree": 2, "disagree": 0}, "on_each_pair's_order": {"agree": 1, "disagree": 0}, "mean_difference": 0.025, "mean_absolute_difference_as_percent_of_the_mean_size": 0.0, "mean_absolute_difference_in_changes_between_members_as_percent_of_their_mean_size": 8.9}, "PBEsol against r²SCAN": {"on_each_member's_sign": {"agree": 2, "disagree": 0}, "on_each_pair's_order": {"agree": 1, "disagree": 0}, "mean_difference": -0.025, "mean_absolute_difference_as_percent_of_the_mean_size": 0.0, "mean_absolute_difference_in_changes_between_members_as_percent_of_their_mean_size": 6.3}}}, {"quantity": "shift from free AlMeCl2's C bonded to 3 H and Al, in eV", "methods_and_checks": ["Plane-wave PAW DFT in VASP 6.6.1, as the difference of total energies with and without a core hole, corrected on a surface for the hole's periodic images. Each functional takes the same structure, which r²SCAN+rVV10 in our DFT code relaxed, mostly from a learned potential's proposal. Each element's binding energies are tied to one measured line, so the functionals' agreement on their size shows little, and it's their changes between members that test them. The runs have a frozen core, and on our test molecules r²SCAN's 2p shifts of Al, Si, P and S were on average 6 to 7% larger than all-electron PySCF's, by up to 0.6 eV, and some metals' were off by as large a share or more. A small shift whose initial- and final-state parts nearly cancel can be off by a larger one. A member with unlike atoms of an element gives the sort that its note names. Unless the quantity names an element, that atom can be of another element from one member to the next, as the one that binds comes first. Outside metals each face has its own zero, its vacuum level, so a change of binding energy between faces includes that of their potentials, and spectra wouldn't show it as it stands. Members can differ in their site and coverage, and their own records have the known errors."], "members": [{"member": "bare Si(100), with buckled dimers (p(2×2))", "note": "1s of C in CH3, bonded to 3 H, and to Si of the surface; counted from free AlMeCl2's C bonded to 3 H and Al; its sort is unchecked against measurements", "r²SCAN": -1.52, "HSE06": -1.58, "PBEsol": -1.62}, {"member": "Si(100)-(2×1), with one Cl on each dimer atom", "note": "1s of C in CH3, bonded to 3 H, and to Si of the surface; counted from free AlMeCl2's C bonded to 3 H and Al; its sort is unchecked against measurements", "r²SCAN": -0.73, "HSE06": -0.72, "PBEsol": -0.88}], "agreement": {"margin": 0.1, "all methods": {"on_each_member's_sign": {"agree": 2, "disagree": 0}, "on_each_pair's_order": {"agree": 1, "disagree": 0}}, "HSE06 against r²SCAN": {"on_each_member's_sign": {"agree": 2, "disagree": 0}, "on_each_pair's_order": {"agree": 1, "disagree": 0}, "mean_difference": -0.025, "mean_absolute_difference_as_percent_of_the_mean_size": 3.1, "mean_absolute_difference_in_changes_between_members_as_percent_of_their_mean_size": 8.9}, "PBEsol against r²SCAN": {"on_each_member's_sign": {"agree": 2, "disagree": 0}, "on_each_pair's_order": {"agree": 1, "disagree": 0}, "mean_difference": -0.125, "mean_absolute_difference_as_percent_of_the_mean_size": 11.1, "mean_absolute_difference_in_changes_between_members_as_percent_of_their_mean_size": 6.3}}}, {"quantity": "Cl 2p3/2 binding energy from the clean face's vacuum level, in eV", "methods_and_checks": ["Plane-wave PAW DFT in VASP 6.6.1, as the difference of total energies with and without a core hole, corrected on a surface for the hole's periodic images. Each functional takes the same structure, which r²SCAN+rVV10 in our DFT code relaxed, mostly from a learned potential's proposal. Each element's binding energies are tied to one measured line, so the functionals' agreement on their size shows little, and it's their changes between members that test them. The runs have a frozen core, and on our test molecules r²SCAN's 2p shifts of Al, Si, P and S were on average 6 to 7% larger than all-electron PySCF's, by up to 0.6 eV, and some metals' were off by as large a share or more. A small shift whose initial- and final-state parts nearly cancel can be off by a larger one. A member with unlike atoms of an element gives the sort that its note names. Unless the quantity names an element, that atom can be of another element from one member to the next, as the one that binds comes first. Outside metals each face has its own zero, its vacuum level, so a change of binding energy between faces includes that of their potentials, and spectra wouldn't show it as it stands. Members can differ in their site and coverage, and their own records have the known errors."], "members": [{"member": "bare Si(100), with buckled dimers (p(2×2))", "note": "2p3/2 of Cl in AlCl2, bonded to Al; its sort is unchecked against measurements", "r²SCAN": 204.58, "HSE06": 204.56, "PBEsol": 204.49}, {"member": "Si(100)-(2×1), with one Cl on each dimer atom", "note": "2p3/2 of Cl in AlCl2, bonded to Al; its sort is unchecked against measurements", "r²SCAN": 204.94, "HSE06": 204.96, "PBEsol": 204.91}], "agreement": {"margin": 0.1, "all methods": {"on_each_member's_sign": {"agree": 2, "disagree": 0}, "on_each_pair's_order": {"agree": 1, "disagree": 0}}, "HSE06 against r²SCAN": {"on_each_member's_sign": {"agree": 2, "disagree": 0}, "on_each_pair's_order": {"agree": 1, "disagree": 0}, "mean_difference": 0.0, "mean_absolute_difference_as_percent_of_the_mean_size": 0.0, "mean_absolute_difference_in_changes_between_members_as_percent_of_their_mean_size": 11.1}, "PBEsol against r²SCAN": {"on_each_member's_sign": {"agree": 2, "disagree": 0}, "on_each_pair's_order": {"agree": 1, "disagree": 0}, "mean_difference": -0.06, "mean_absolute_difference_as_percent_of_the_mean_size": 0.0, "mean_absolute_difference_in_changes_between_members_as_percent_of_their_mean_size": 16.7}}}, {"quantity": "shift from free AlMeCl2's Cl bonded to Al, in eV", "methods_and_checks": ["Plane-wave PAW DFT in VASP 6.6.1, as the difference of total energies with and without a core hole, corrected on a surface for the hole's periodic images. Each functional takes the same structure, which r²SCAN+rVV10 in our DFT code relaxed, mostly from a learned potential's proposal. Each element's binding energies are tied to one measured line, so the functionals' agreement on their size shows little, and it's their changes between members that test them. The runs have a frozen core, and on our test molecules r²SCAN's 2p shifts of Al, Si, P and S were on average 6 to 7% larger than all-electron PySCF's, by up to 0.6 eV, and some metals' were off by as large a share or more. A small shift whose initial- and final-state parts nearly cancel can be off by a larger one. A member with unlike atoms of an element gives the sort that its note names. Unless the quantity names an element, that atom can be of another element from one member to the next, as the one that binds comes first. Outside metals each face has its own zero, its vacuum level, so a change of binding energy between faces includes that of their potentials, and spectra wouldn't show it as it stands. Members can differ in their site and coverage, and their own records have the known errors."], "members": [{"member": "bare Si(100), with buckled dimers (p(2×2))", "note": "2p3/2 of Cl in AlCl2, bonded to Al; counted from free AlMeCl2's Cl bonded to Al; its sort is unchecked against measurements", "r²SCAN": -1.31, "HSE06": -1.33, "PBEsol": -1.42}, {"member": "Si(100)-(2×1), with one Cl on each dimer atom", "note": "2p3/2 of Cl in AlCl2, bonded to Al; counted from free AlMeCl2's Cl bonded to Al; its sort is unchecked against measurements", "r²SCAN": -0.96, "HSE06": -0.92, "PBEsol": -0.99}], "agreement": {"margin": 0.1, "all methods": {"on_each_member's_sign": {"agree": 2, "disagree": 0}, "on_each_pair's_order": {"agree": 1, "disagree": 0}}, "HSE06 against r²SCAN": {"on_each_member's_sign": {"agree": 2, "disagree": 0}, "on_each_pair's_order": {"agree": 1, "disagree": 0}, "mean_difference": 0.01, "mean_absolute_difference_as_percent_of_the_mean_size": 2.6, "mean_absolute_difference_in_changes_between_members_as_percent_of_their_mean_size": 17.1}, "PBEsol against r²SCAN": {"on_each_member's_sign": {"agree": 2, "disagree": 0}, "on_each_pair's_order": {"agree": 1, "disagree": 0}, "mean_difference": -0.07, "mean_absolute_difference_as_percent_of_the_mean_size": 6.2, "mean_absolute_difference_in_changes_between_members_as_percent_of_their_mean_size": 22.9}}}, {"quantity": "shift from the substrate's own line, of a surface atom that the species has changed, in eV", "methods_and_checks": ["Plane-wave PAW DFT in VASP 6.6.1, as the difference of total energies with and without a core hole, corrected on a surface for the hole's periodic images. Each functional takes the same structure, which r²SCAN+rVV10 in our DFT code relaxed, mostly from a learned potential's proposal. Each element's binding energies are tied to one measured line, so the functionals' agreement on their size shows little, and it's their changes between members that test them. The runs have a frozen core, and on our test molecules r²SCAN's 2p shifts of Al, Si, P and S were on average 6 to 7% larger than all-electron PySCF's, by up to 0.6 eV, and some metals' were off by as large a share or more. A small shift whose initial- and final-state parts nearly cancel can be off by a larger one. A member with unlike atoms of an element gives the sort that its note names. Unless the quantity names an element, that atom can be of another element from one member to the next, as the one that binds comes first. Outside metals each face has its own zero, its vacuum level, so a change of binding energy between faces includes that of their potentials, and spectra wouldn't show it as it stands. Members can differ in their site and coverage, and their own records have the known errors."], "members": [{"member": "bare Si(100), with buckled dimers (p(2×2))", "note": "2p3/2 of surface Si bonded to 3 Si, and to C of the species; its sort is unchecked against measurements", "r²SCAN": 0.23, "HSE06": 0.23, "PBEsol": 0.21}, {"member": "Si(100)-(2×1), with one Cl on each dimer atom", "note": "2p3/2 of surface Si bonded to 3 Si, and to C of the species; its sort is unchecked against measurements", "r²SCAN": 0.29, "HSE06": 0.28, "PBEsol": 0.25}], "agreement": {"margin": 0.1, "all methods": {"on_each_member's_sign": {"agree": 2, "disagree": 0}, "on_each_pair's_order": {"agree": 0, "disagree": 0, "too_close_to_tell": 1}}, "HSE06 against r²SCAN": {"on_each_member's_sign": {"agree": 2, "disagree": 0}, "on_each_pair's_order": {"agree": 0, "disagree": 0, "too_close_to_tell": 1}, "mean_difference": -0.005, "mean_absolute_difference_as_percent_of_the_mean_size": 1.9, "mean_absolute_difference_in_changes_between_members_as_percent_of_their_mean_size": null}, "PBEsol against r²SCAN": {"on_each_member's_sign": {"agree": 2, "disagree": 0}, "on_each_pair's_order": {"agree": 0, "disagree": 0, "too_close_to_tell": 1}, "mean_difference": -0.03, "mean_absolute_difference_as_percent_of_the_mean_size": 11.5, "mean_absolute_difference_in_changes_between_members_as_percent_of_their_mean_size": null}}}]}